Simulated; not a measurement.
{"material": "amorphous La₅₂Al₄₈ oxynitride with 29% N", "nominal_atomic_percent": {"Al": 20.78, "La": 22.51, "N": 16.45, "O": 40.26}, "how_its_cells_were_made": "The learned potential PET-MAD-S 1.6 cooled 6 melts of about 98 atoms (starting temperature 3400 to 4200 K) at 76 to 93 K/ps, with its pressure corrected to DFT's, to 45% of their starting temperature, and then to 300 K in a few ps. VASP, in r²SCAN+rVV10 without spin, then relaxed each glass's atoms and volume at 0 K. Springs kept the hot anions from pairing. So fast a quench leaves more disorder than a real glass has, and the composition may really crystallise or unmix.", "cell": "Number 1 of 6. One cell's values scatter about the glass's.", "atoms_in_the_cell": {"Al": 20, "La": 22, "N": 16, "O": 39}, "structure": {"method": "A learned potential's quench, last relaxed in r²SCAN+rVV10 by our DFT code.", "cubic_cell_side_angstrom": 11.14, "positions_angstrom": {"Al": [[5.61, 9.38, 10.83], [0.72, 0.97, 11.13], [9.03, 3.32, 3.22], [8.5, 6.13, 3.93], [0.6, 7.15, 8.02], [2.8, 7.45, 5.7], [7.65, 9.97, 8.53], [3.73, 2.67, 5.73], [6.53, 6.96, 9.23], [10.08, 2.8, 0.48], [9.36, 1.32, 9.67], [0.06, 4.67, 9.55], [9.17, 7.14, 9.42], [9.31, 11.06, 3.62], [0.47, 7.24, 10.85], [9.12, 5.46, 0.7], [3.83, 10.5, 5.13], [4.39, 7.3, 0.18], [4.78, 2.81, 2.69], [10.65, 9.8, 8.95]], "La": [[6.4, 1.04, 4.72], [5.74, 8.4, 6.4], [0.3, 6.11, 2.79], [5.64, 1.41, 8.31], [3.97, 5.67, 3.45], [8.47, 4.12, 8.42], [10.44, 9.78, 1.1], [1.3, 1.88, 3.33], [9.32, 1.12, 6.53], [0.77, 9.94, 5.39], [6.69, 8.52, 2.7], [2.82, 9.35, 8.75], [3.59, 5.48, 8.28], [2.42, 3.97, 0.38], [3.78, 0.6, 0.24], [7.34, 0.86, 0.79], [0.22, 4.63, 5.9], [9.18, 8.05, 6.23], [1.78, 1.98, 8.2], [6.26, 4.29, 11.09], [6.28, 4.62, 5.83], [2.76, 9.16, 2.19]], "N": [[1.75, 4.23, 8.99], [4.87, 3.34, 4.46], [10.12, 6.5, 4.8], [7.14, 7.17, 4.71], [7.82, 8.07, 8.38], [0.12, 8.83, 7.48], [11.01, 5.51, 0.16], [9.84, 0.87, 0.26], [10.29, 3.0, 9.73], [8.73, 3.67, 1.37], [9.23, 10.94, 8.59], [3.25, 9.15, 6.24], [10.32, 5.97, 8.33], [10.26, 8.41, 10.26], [8.11, 5.87, 10.33], [3.78, 9.05, 10.96]], "O": [[2.12, 4.79, 2.6], [3.29, 2.14, 2.04], [10.99, 10.93, 3.29], [7.73, 2.08, 9.57], [5.82, 10.21, 1.23], [8.39, 10.23, 2.38], [0.45, 0.71, 6.43], [6.05, 1.63, 2.51], [0.53, 2.51, 1.18], [4.99, 4.31, 1.8], [6.75, 10.59, 7.09], [4.17, 3.24, 7.35], [2.59, 10.8, 3.95], [1.51, 10.96, 1.12], [5.28, 2.24, 10.68], [7.08, 2.51, 6.57], [0.96, 7.95, 1.29], [6.55, 10.48, 9.85], [1.64, 7.26, 9.5], [6.22, 5.31, 8.41], [9.91, 3.29, 6.83], [0.73, 10.93, 9.65], [4.52, 7.41, 1.98], [4.94, 7.71, 8.53], [10.71, 3.66, 3.72], [4.11, 5.69, 10.69], [5.38, 9.93, 4.38], [2.03, 2.99, 5.48], [9.17, 10.26, 5.17], [6.13, 7.68, 10.92], [4.26, 6.39, 5.79], [7.99, 4.43, 4.14], [8.84, 6.51, 2.18], [4.23, 0.93, 5.85], [2.12, 1.88, 10.5], [8.73, 1.59, 3.81], [1.76, 6.54, 6.8], [3.66, 0.36, 8.89], [2.19, 7.44, 4.03]]}}, "density": {"method": "The volume that VASP's r²SCAN+rVV10 gave after the learned potential's quench.", "known_error": "It was 4% from the measured density (root mean square) in 45 oxide glasses and dense films.", "g_per_cm3": 5.34}, "thermal_conductivity": {"method": "Calculated by the harmonic theory of Allen and Feldman, in r²SCAN+rVV10 without spin, by our plane-wave PAW DFT code. That relaxed the cell's atoms again at its volume, to 0.003 eV/Å, and found its force constants by perturbation theory, at 500 eV and Γ. They were interpolated to 4×4×4 wavevectors, with the long-ranged forces of the Born charges. A mode's diffusivity sums its couplings to the others by the heat flux, and we gave that sum's delta function a Gaussian's standard deviation of 1.1 meV, which is four spacings of the lower half of the modes. The modes have Bose–Einstein statistics, and the structure is frozen at every temperature. Anharmonicity, the long free paths of sound waves, any electrons' heat and a film's interfaces are left out.", "known_error": "It usually reads low, and it failed its check on films. For about 55 bulk oxide glasses at room temperature, it gave a median 0.8 of the measured value, and 0.65 to 1.1 for eight in ten. About a quarter of those were measured as diffusivities, which we multiplied by our own heat capacities. For 19 oxide and nitride films the median was 0.8 too, but that range was 0.5 to 1.6, and it predicted the changes between one laboratory's films no better than assuming none. In–Zn and In–Ga–Zn oxides read 0.45 to 0.75, and no oxide of Hf or Zr could be checked. Other temperatures are nearly unchecked, and the cold values can be much lower still, as Si₃N₄'s was at 100 K.", "at_300_k_w_per_m_k": 0.734, "along_x_y_and_z_at_300_k_w_per_m_k": [0.694, 0.789, 0.72], "by_temperature_w_per_m_k": {"100 K": 0.364, "150 K": 0.506, "200 K": 0.609, "250 K": 0.682, "300 K": 0.734, "400 K": 0.799, "500 K": 0.835, "600 K": 0.857}}, "dielectric_response": {"method": "Perturbation theory in r²SCAN+rVV10 by our DFT code, on a shifted 2×2×2 mesh, with the ions' part from the harmonic modes at Γ. One soft mode can dominate that part in a cell.", "known_error": "These weren't themselves checked against measurements. In 356 oxide cells both constants were a median 2% above those of a method in VASP, whose static constant erred by about 25% against measured oxides. That one was 1.6 to 1.8 times too high for five of nine films with much La or Zr, and only 0.4 to 0.6 of the four highest measured constants, those of Nb₂O₅, SrTa₂O₆, LaLuO₃ and a bismuth borate.", "electronic_dielectric_constant": 4.42, "static_dielectric_constant": 20.9, "mean_born_charges_e": {"Al": 2.57, "La": 4.05, "N": -2.83, "O": -2.44}}, "run_times": ["r²SCAN+rVV10 relaxation, perturbation theory with a field and Allen–Feldman sums in our DFT code (97 atoms): 494 s on 16 vCPUs (AMD EPYC)."]}